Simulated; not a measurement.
{"formula": "AcI3", "space_group": "P6_3/m", "property": "effective masses", "method": {"name": "r²SCAN+rVV10 without spin–orbit coupling or phonons, as the bare bands' conductivity masses, averaged over each edge's carriers at 300 K", "program": "The DFT code and BoltzTraP2 26.3.1", "known_error": "In our tests against HSE06 with spin–orbit coupling, r²SCAN's mean masses were 8% off for the electrons of 12 semiconductors and 13% off for the holes of nine, which were mostly too light."}, "notes": ["A carrier's mass is the harmonic mean over directions.", "The distance to the next band is the least at one k-point, among the states within 0.1 eV of the edge.", "Spin–orbit coupling on its heavy atoms can change the masses markedly.", "Spin–orbit coupling splits a degenerate valence top, and can make the holes' density-of-states mass lighter.", "The remaining notes are on the crystal's structure and ground state.", "The gap of a halide in r²SCAN+rVV10 is typically 25 to 35% too narrow, by our tests.", "With spin–orbit coupling a gap in r²SCAN+rVV10 is usually too narrow, so it needn't be nearer the real one than the gap without."], "structure": {"cell": {"a": 8.85, "c": 4.931}, "sites": [["Ac", "2c", "1/3", "2/3", 0.25], ["I", "6h", 0.3823, 0.0855, 0.25]], "relaxed_in": "r²SCAN+rVV10", "starting_structure": "a calculated one from the Alexandria database"}, "values": {"electron_mass_mₑ": 0.69, "electron_masses_by_direction_mₑ": {"in the ab plane": 0.75, "along c": 0.59}, "electron_density_of_states_mass_mₑ": 0.67, "effective_density_of_conduction_states_at_300_K_per_cm3": 1.4e+19, "conduction_bottom_at": "Γ", "distance_to_the_next_conduction_band_eV": 0.5, "hole_mass_mₑ": 1.7, "hole_masses_by_direction_mₑ": {"in the ab plane": 2.4, "along c": 1.1}, "hole_density_of_states_mass_mₑ": 3.5, "effective_density_of_valence_states_at_300_K_per_cm3": 1.6e+20, "valence_top_at": "Γ", "distance_to_the_next_valence_band_eV": 0.0}, "ground_state": {"method": "r²SCAN+rVV10", "program": "dft", "energy_above_hull_meV_per_atom": 0, "magnetic_order": "none"}, "notes_on_the_results": {"notes": ["Two bands meet at the valence top, to within 5 meV."]}, "run_times": {"this_property": ["r²SCAN+rVV10 single point with band energies, 2 runs (8 atoms, 45 k-points): 21 s (bands at 1 k-point) and 28 s (bands at 25 k-points) on 4 vCPUs (AMD EPYC).", "r²SCAN+rVV10 single point with band energies, 5 runs (8 atoms, 45 k-points): from 21 s (bands at 162 k-points) to 46 s (bands at 320 k-points) on 16 vCPUs, summing to 2.7 min.", "BoltzTraP2, band interpolation and Boltzmann transport (8 atoms, 6 bands, 590 irreducible k-points): 24 s on 4 vCPUs (Intel Xeon).", "Together these used 48 vCPU-minutes."]}}